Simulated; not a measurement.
{"formula": "MoIr3", "space_group": "P6_3/mmc", "property": "electron–phonon coupling and superconductivity", "method": {"name": "Harmonic phonons and their coupling to the electrons by linear response in PBEsol, with spin–orbit coupling, and then the isotropic Eliashberg equations, with an assumed μ* of 0.13, the conventional value (arXiv:cond-mat/9604124), which we take at the phonons' root mean square energy", "program": "dft", "known_error": "In our tests on 11 heavy superconductors it gave 0.4 to 3.4 times the measured transition temperatures, and typically 0.8 times."}, "notes": ["The mesh of phonons stands for a supercell 13 Å wide. The electrons' smearing of 0.4 eV, with which the phonons were calculated, can hide a weak charge-density wave. For the sums over the Fermi surface, the phonons and their coupling were interpolated onto a much denser mesh.", "A transition temperature of zero means that none was found down to 0.1 K.", "Our own script gets the gap at 0 K, which is Δ and not 2Δ, from the isotropic transition by Mitrović's fit, the coherence length from that gap, and the penetration depth from λ and the plasma energy, as means over directions for a crystal without defects.", "It's in PBEsol since we don't run r²SCAN's linear response with spin–orbit coupling."], "caution": "Some of these results are doubtful; see the notes after them.", "structure": {"cell": {"a": 5.502, "c": 4.387}, "sites": [["Mo", "2c", "1/3", "2/3", 0.25], ["Ir", "6h", 0.8336, 0.6672, 0.25]], "relaxed_in": "r²SCAN", "starting_structure": "a measured one from the Crystallography Open Database"}, "values": {"electron_phonon_coupling_lambda": 0.37, "lambda_by_the_element_that_moves": {"Mo": 0.06, "Ir": 0.31}, "three_lowest_branches_share_of_lambda_percent": 11, "most_strongly_coupled_share_of_the_zone_that_gives_half_of_lambda_percent": 46, "superconducting_temperature_K": 0.18, "superconducting_temperature_at_other_mu_star_K": {"0.10": 0.53, "0.16": 0}, "superconducting_temperature_anisotropic_K": 0.19, "superconducting_temperature_by_mcmillans_formula_K": 0.2, "superconducting_temperature_by_allen_and_dynes_formula_K": 0.2, "superconducting_gap_meV": 0.028, "london_penetration_depth_nm": 45, "coherence_length_nm": 2700, "sommerfeld_coefficient_with_phonon_enhancement_mJ_per_K2_per_mol_of_formula_units": 7.5, "states_of_both_spins_at_fermi_level_per_eV_per_atom": 0.58, "plasma_energy_eV": 5.1, "root_mean_square_fermi_speed_1e6_m_per_s": 0.49, "coupling_weighted_logarithmic_mean_phonon_energy_meV": 19, "coupling_weighted_root_mean_square_phonon_energy_meV": 20, "lambda_times_mean_square_phonon_energy_meV2": 150, "phonon_energy_below_which_half_of_lambda_lies_meV": 19, "highest_phonon_energy_meV": 32}, "ground_state": {"method": "r²SCAN", "program": "dft", "energy_above_hull_meV_per_atom": 0, "magnetic_order": "none"}, "notes_on_the_results": {"notes": ["The values aren't for the structure given, but for the one to which it relaxes again in PBEsol without spin–orbit coupling, where its volume is 1.2% smaller.", "The anisotropic transition temperature is from equations that let the gap vary over the Fermi surface, and follow the density of states away from the Fermi level. At a quarter of that temperature, the middle 90% of the states at the Fermi level have gaps of 0.023 to 0.033 meV, a spread of 35% of their mean. With a transition under 1 K, that spread is unsure, and isn't among the values.", "With an eighth of the points on the mesh for the Fermi surface, λ comes out within 1%, and the transition within 0.1 K. The full mesh's density of states is within 3% of the converged one. The phonons' own mesh wasn't refined. The phonons were calculated directly at none of the wavevectors that would double the primitive cell, so an instability there could be missed."]}, "run_times": {"this_property": ["PBEsol single point, 2 runs (8 atoms): 3 s (96 k-points) and 8 s (891 k-points) on 4 vCPUs.", "PBEsol relaxation (8 atoms, 441 k-points, 5 steps): 14 s on 4 vCPUs (Intel Xeon Platinum 8488C).", "PBEsol+SOC DFPT electron–phonon coupling with its ground state, Boltzmann resistivity and Eliashberg equations (8 atoms, 9×9×9 k-mesh, 3×3×3 q-mesh, 20×20×20 fine k- and q-mesh): 43 min on 60 vCPUs (Intel Xeon).", "Together these used 43 vCPU-hours."]}}